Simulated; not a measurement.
{"formula": "Cd3ZnTe4", "space_group": "I-42m", "property": "piezoelectric response", "method": {"name": "r²SCAN+rVV10, from the Berry phases and stresses of strained cells, the Born charges and the vibrations at Γ, at 0 K, with the response to a field in r²SCAN", "program": "dft", "known_error": "In our tests of r²SCAN on three crystals like wurtzite, d₃₃ was 2 to 20% from the measured one, and a soft crystal's coefficients, or those whose electrons' and atoms' parts largely cancel, can be much further off."}, "notes": ["The coefficients are the independent ones of one domain, in Voigt's notation, with x along a and y in the plane of a and b. e is for a held strain, and d for a free crystal.", "The values leave out spin–orbit coupling.", "The remaining notes are on the crystal's structure and ground state.", "The gap in r²SCAN+rVV10 is typically 20 to 30% too narrow, by our tests.", "With spin–orbit coupling a gap in r²SCAN+rVV10 is usually too narrow, so it needn't be nearer the real one than the gap without."], "caution": "Some of these results are doubtful; see the notes after them.", "structure": {"cell": {"a": 6.41, "c": 12.792}, "sites": [["Cd", "2a", 0, 0, 0], ["Cd", "4d", 0, 0.5, 0.25], ["Zn", "2b", 0, 0, 0.5], ["Te", "8i", 0.2377, 0.2377, 0.3802]], "relaxed_in": "r²SCAN+rVV10", "starting_structure": "a calculated one from the Alexandria database"}, "values": {"largest_longitudinal_e_C_per_m2": 0.08, "largest_longitudinal_d_pC_per_N": 1.8, "largest_shear_d_pC_per_N": 3.2, "size_of_hydrostatic_d_pC_per_N": 0.0, "largest_longitudinal_g_mV_m_per_N": 19.1, "largest_thickness_coupling_k2_percent": 0.1, "largest_shear_thickness_coupling_k2_percent": 0.2, "largest_clamped_film_e31f_C_per_m2": 0.07, "largest_harvesting_figure_GPa": 0.1, "e_C_per_m2": {"e14": -0.07, "e36": -0.06}, "d_pC_per_N": {"d14": -3.2, "d36": -2.8}, "elastic_constants_GPa": {"C11": 57.9, "C12": 38.7, "C13": 38.7, "C33": 57.5, "C44": 22.0, "C66": 22.2}}, "ground_state": {"method": "r²SCAN+rVV10", "program": "dft", "energy_above_hull_meV_per_atom": 4, "magnetic_order": "none"}, "notes_on_the_results": {"notes": ["The longitudinal e is largest in size along (x, y, z) = (0.58, 0.58, 0.58), at −0.08 C/m². Of that, +0.72 comes from the electrons with the atoms held, and −0.80 from the atoms' shifts.", "A plate's most nearly longitudinal thickness vibration has a coupling k² of up to 0.1%, with the plate's normal along (x, y, z) = (0.58, 0.58, 0.58). Along it, the static permittivity with the cell held is 10.5, and the stiffness against stretching is 74 GPa. A shear thickness vibration's k² is up to 0.2%, with the normal along the lattice's [110].", "In a film that its substrate holds in the plane, the transverse coefficient e₃₁,f, which is the charge on its faces for a stretch in the plane, is up to 0.07 C/m² in size, with the film's normal along (x, y, z) = (0.58, 0.58, 0.58). The harvesting figure e₃₁,f²/ε is up to 0.1 GPa, with the normal along (x, y, z) = (0.58, 0.58, 0.58), where the film's relative permittivity is 10.5.", "In size, the largest longitudinal d is 1.8 pC/N, along (x, y, z) = (0.58, 0.58, 0.58). The largest voltage coefficient g of a plate with electrodes on its faces, which is d over the free crystal's permittivity, both along its normal, is 19.1 mV m/N, along (x, y, z) = (0.58, 0.58, 0.58). The largest shear coefficient of any cut is 3.2 pC/N in size, with the field along a, and the shear in the plane normal to the field. The crystal isn't polar, so an equal pressure on all sides gives no polarisation.", "No total e here reaches 0.1 C/m², and two programs' values can differ by 0.02 C/m², so e and the figures that follow from it are rough."]}, "run_times": {"this_property": ["r²SCAN+rVV10 finite-difference Γ-point phonons with their ground state (8 atoms, 5×5×5 k-mesh): 2.2 min on 16 vCPUs (AMD EPYC).", "r²SCAN DFPT permittivity and Born charges with their ground state (8 atoms, 5×5×5 k-mesh, 10×10×10 k-mesh for the field's response in a reduced basis): 7.6 min on 16 vCPUs (Intel Xeon).", "r²SCAN+rVV10 single point with Berry-phase polarisation, 5 runs (8 atoms, 5×5×5 k-mesh): 43 to 75 s each on 4 vCPUs (AMD EPYC), summing to 4.8 min.", "Together these used 2.9 vCPU-hours."]}}